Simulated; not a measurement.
{"formula": "K3Nb3Si2O13", "space_group": "P-62c", "property": "band gap", "method": {"name": "HSE06, without phonons or spin–orbit coupling, but for the values that name the coupling", "program": "dft", "known_error": "In our tests on 25 oxides of early transition metals to which it gave 2 to 4 eV, HSE06 missed the measured gap, mostly an edge of absorption, by 0.4 eV on average, and was usually too wide."}, "notes": ["The remaining notes are on the crystal's structure and ground state.", "A real form can lie above another if it is made at high pressure or temperature. DFT can also misrank two forms, as r²SCAN puts rutile above anatase, and hcp Co above bcc."], "structure": {"cell": {"a": 9.117, "c": 7.828}, "sites": [["K", "6h", 0.4143, 0.0284, 0.25], ["Nb", "6g", 0.7622, 0, 0], ["Si", "4f", "1/3", "2/3", 0.0427], ["O", "2c", "1/3", "2/3", 0.25], ["O", "6g", 0.1758, 0, 0], ["O", "6h", 0.0148, 0.7544, 0.25], ["O", "12i", 0.1809, 0.6937, 0.5221]], "relaxed_in": "r²SCAN", "starting_structure": "a measured one from the Crystallography Open Database"}, "values": {"band_gap_eV": 3.71, "gap_type": "direct", "valence_top_at": "Γ", "conduction_bottom_at": "Γ", "least_direct_gap_eV": 3.71, "band_gap_with_spin_orbit_eV": 3.7}, "ground_state": {"method": "r²SCAN", "program": "dft", "energy_above_hull_meV_per_atom": 7, "band_gap_eV": 2.76, "magnetic_order": "none"}, "notes_on_the_results": {"notes": ["The gap with spin–orbit coupling is HSE06's, less the 0.01 eV that the coupling takes from the gap in r²SCAN on this structure.", "The remaining notes are on the crystal's structure and ground state.", "The crystal lies 7 meV per atom above another structure of this formula, one built by analogy with a form of K₃U₃Si₂O₁₃, in space group P31c."]}, "run_times": {"this_property": ["HSE06 single point with band energies (42 atoms, 3×3×3 k-mesh, bands at 4 k-points): 87 s on 16 vCPUs (AMD EPYC).", "r²SCAN+SOC single point with band energies (42 atoms, 3×3×3 k-mesh, with a search for the band edges over many further k-points): 2.2 min on 16 vCPUs (AMD EPYC).", "Together these used 58 vCPU-minutes.", "Of these, the runs added for a study of the band edges with spin–orbit coupling (methods run: r²SCAN+SOC) used 35 vCPU-minutes.", "A calculation may also rest on runs that weren't added for it."]}}